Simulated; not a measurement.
{"formula": "FePdIrO6", "space_group": "P-31c", "property": "band gap", "method": {"name": "HSE06, without phonons or spin–orbit coupling", "program": "dft", "known_error": "In our tests HSE06 and r²SCAN disagreed on which magnets are half-metals, as on Co₂MnSi and Co₂FeSi, and we have no test of one spin's gap against measurement."}, "notes": ["HSE06 exaggerates a metal's splitting of the spins, and can make a half-metal of one that really has no such gap, or no moments.", "The calculation keeps the crystal's symmetry, so it could miss a gap that needs orbitals or charges to order, or atoms to pair.", "Spin–orbit coupling, which is left out, can open a gap in a partly filled 4d or 5d shell.", "An atomic sphere holds only a third to three quarters of a 4d or 5d ion's spin.", "The remaining notes are on the crystal's structure and ground state.", "The magnetic orders were compared without spin–orbit coupling, which is strong on Ir, and can change which is lowest.", "r²SCAN+U can choose the wrong magnetic order, or give one to a crystal that really has none."], "caution": "The crystal's structure or ground state is in some doubt; see the notes after the results.", "values": {"band_gap_eV": 0.0, "gap_of_one_spin_eV": 1.55, "sizes_of_the_largest_moments_within_atomic_spheres_μB": {"Fe": 3.9, "Ir": 0.81, "Pd": 0.26}}, "structure": {"cell": {"a": 5.028, "c": 8.585}, "sites": [["Fe", "2c", "1/3", "2/3", 0.25], ["Pd", "2b", 0, 0, 0], ["Ir", "2d", "2/3", "1/3", 0.25], ["O", "12i", 0.0034, 0.3489, 0.6268]], "relaxed_in": "r²SCAN+U (U = 2.5 eV on Fe)", "starting_structure": "a calculated one from the Alexandria database"}, "ground_state": {"method": "r²SCAN+U", "program": "dft", "energy_above_hull_meV_per_atom": 84, "band_gap_eV": 0.0, "band_gap_with_spin_orbit_eV": 0.0, "magnetic_order": "ferrimagnetic"}, "notes_on_the_results": {"notes": ["The valence and conduction bands overlap, by at least 0.50 eV.", "It is a half-metal in HSE06: the minority spin has a gap of 1.55 eV, with the Fermi level about 0.7 eV above the gap's lower edge.", "In r²SCAN+U it isn't a half-metal.", "The remaining notes are on the crystal's structure and ground state.", "The crystal comes out as a metal with its U, which suits insulators: a U favours moments, and an order of charges or orbitals that would open a gap can be missed."]}, "run_times": {"this_property": ["HSE06 single point with band energies, 2 runs (18 atoms, 81 k-points, bands at 12 k-points, spin-polarised): 88 to 98 s each on 16 vCPUs (AMD EPYC).", "PBEsol+U single point, 7 runs (18 atoms, 18 k-points, spin-polarised): 8 to 21 s each on 4 vCPUs (Intel Xeon), summing to 1.8 min.", "PBEsol+U search for the lowest filling of the orbitals (18 atoms, 18 k-points, spin-polarised, light settings): 78 s on 4 vCPUs (Intel Xeon).", "Together these used 62 vCPU-minutes."]}}